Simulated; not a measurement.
{"title": "Si₄H₁₀(g) → Si₂H₅* + Si₂H₅*, at whichever two nearby dimer atoms give the lowest path (bare Ge and bare Ge) on Ge(001)-2×1", "sort": "dissociative adsorption", "process": "epitaxy on Ge from the vapour, or its doping, pretreatment or contamination", "equation": "Si₄H₁₀(g) → Si₂H₅* + Si₂H₅*", "surface": "Ge(001)-2×1: rows of dimers, eight to a cell. It is clean. The site is whichever two nearby dimer atoms give the lowest path (Ge and Ge), which are bare. In the equation, * marks a group on the surface.", "molecules": ["n-tetrasilane"], "series": [{"series": "dissociative adsorption, as the reaction changes (crystal: Ge; face: (001)-2×1; cover of the other sites: none; at whichever two nearby dimer atoms give the lowest path (bare Ge and bare Ge))", "what_changes": "the reaction", "here": "Si₄H₁₀(g) → Si₂H₅* + Si₂H₅*"}, {"series": "dissociative adsorption, as the crystal changes (reaction: Si₄H₁₀(g) → Si₂H₅* + Si₂H₅*; face: (001)-2×1; cover of the other sites: none; site: whichever two nearby dimer atoms give the lowest path)", "what_changes": "the crystal", "here": "Ge, at whichever two nearby dimer atoms give the lowest path (bare Ge and bare Ge)"}], "method": {"slab": "The slab has 7 atomic layers, and was built at the bulk's r²SCAN+rVV10 lattice constants. Its lowest two layers are held, as is the underside's ending of H. The top's reconstruction and cover were chosen, and weren't tested against others. For this record DFT relaxed all but the 64 held atoms of the slab's 144 (Ge₁₁₂H₃₂), in a periodic cell of 16.00 by 16.00 Å at 90° (2.56 nm²) that is 27.5 Å high.", "dft": "Plane-wave PAW DFT in our DFT code, with a cutoff of 510 eV (around which the plane waves fade out), the single k-point (0.25, 0.25), Gaussian smearing of 0.02 eV and a dipole correction. Each gas is one molecule in a box, at the same cutoff. Structures were converged on r²SCAN+rVV10's own forces, to 0.03 eV/Å unless a doubt says otherwise, by our optimiser, in which a learned potential only chooses the next point. Each energy is then a single point with a search for lower electronic states, magnetic ones included. The values in HSE06-D3(BJ), rev-vdW-DF2 and RPBE are such single points on r²SCAN+rVV10's structures, and not those methods' own minima or saddles. RPBE has no dispersion term, so can put a state that dispersion binds, as it does a large adsorbed molecule, far too high.", "search": "Paths were searched with the potential PET-MAD (PET-MAD-S 1.6, learned from r²SCAN without spin), with D3(BJ) added. From 10 choices of reacting atoms it relaxed 112 poses with the bonds half made, tried to climb from 22 of them to saddles, and drove the bonds from 10 other starts, and found 3 paths, repeats included. The choices were of these sorts: the two halves go to the two atoms of one dimer; the two halves go to neighbouring atoms of two dimers in one row; the two halves go to facing atoms of two dimer rows; the two halves go to opposite ends of two neighbouring dimers. 3 of the lowest paths were then tried in DFT. The record gives one that runs downhill from the gas if there is one, and otherwise the lowest, preferring those without side reactions. Each saddle has a negative curvature in DFT, and was followed down on both sides. A lower path, or another reaction altogether, may exist. Any barrier between the gas and the path's start wasn't searched for in DFT.", "zero_point_terms": "They are harmonic, from the vibrations of 16 atoms at and around the reacting bonds, with all the others held. Each is for r²SCAN+rVV10's own states, and needn't suit a method whose value is between others. None is given for a value whose free molecule isn't wholly among those atoms.", "warnings": "The optimiser's points go through the program's interface for dynamics, which can warn of a trajectory's energy whenever the search jumps to an unrelated structure. A real change of electronic state at a given structure shows against its single point, and is then listed as a doubt."}, "known_errors": ["This sort of step missed our check against measurements. Against 3 measured activation energies of hydrides' and HCl's sticking on Si(001) and Ge(001), with zero-point terms added and the lowest of our mechanisms for each, r²SCAN+rVV10 was off by 0.33 eV on average (98% of their mean size), and too low in each. On the same structures the error was 0.26 eV (77%) in HSE06-D3(BJ), 0.21 eV (62%) in rev-vdW-DF2, 0.19 eV (57%) in RPBE. An apparent activation energy of sticking is only a rough measure of the saddle's energy from the gas.", "In 94 random steps of this kind, a second search with two to four times the tries found a path more than 0.1 eV lower, or one with no barrier, in 6, where barriers averaged 1.0 eV. Six slower ones hadn't ended, and neither search can find a mechanism that wasn't among its routes.", "On our structures, mostly of non-metals, VASP's single points repeated 133 of r²SCAN+rVV10's barriers to 0.008 eV on average (1% of their mean size), and 159 reaction energies to 0.012 eV (1%). A finer k-mesh moved such values by under 0.01 eV on average (under 1%), and by 0.17 eV at most.", "Energies are electronic ones, extrapolated to no smearing, with no zero-point, thermal or entropy terms and no spin–orbit coupling. They hold for this slab and coverage, and the slab's size wasn't varied for this case."], "doubts": ["Some of these results are doubtful; see the notes after them."], "reacting_bonds": {"site_and_mechanism": "the two halves go to facing atoms of two dimer rows", "bonds_to_form": ["Si145–Ge11", "Si146–Ge10"], "bonds_to_break": ["Si145–Si146"]}, "outcome": "One saddle was found on the path.", "values": [{"quantity": "barrier", "definition": "The energy of the saddle less that of the adsorbed complex. The path itself starts 0.14 eV above the latter, and no barrier between those two was calculated.", "eV": {"r²SCAN+rVV10": 0.88, "HSE06-D3(BJ)": 1.07, "rev-vdW-DF2": 0.9, "RPBE": 0.88}, "agreement": "The slab's 3 methods with dispersion span 0.19 eV, or 22% of r²SCAN+rVV10's value.", "zero_point_term_to_add_eV": {"r²SCAN+rVV10": -0.01}}, {"quantity": "saddle's energy from the gas", "definition": "The energy of the saddle less that of the reactants apart. It's negative where the saddle lies below the gas's level.", "eV": {"r²SCAN+rVV10": 0.01, "HSE06-D3(BJ)": -0.2, "rev-vdW-DF2": 0.16, "RPBE": 1.49}, "agreement": "The slab's 3 methods with dispersion disagree on the sign, and span 0.36 eV."}, {"quantity": "reverse barrier", "definition": "The energy of the saddle less that of the path's end.", "eV": {"r²SCAN+rVV10": 1.82, "HSE06-D3(BJ)": 1.85, "rev-vdW-DF2": 1.63, "RPBE": 1.9}, "agreement": "The slab's 3 methods with dispersion span 0.22 eV, or 12% of r²SCAN+rVV10's value.", "zero_point_term_to_add_eV": {"r²SCAN+rVV10": -0.04}}, {"quantity": "largest rise", "definition": "Each method's own largest rise from one state to a later one, between the reactants and the products, among the states that it calculated. In r²SCAN+rVV10 it's from the adsorbed complex to the saddle.", "eV": {"r²SCAN+rVV10": 0.88, "HSE06-D3(BJ)": 1.07, "rev-vdW-DF2": 0.9, "RPBE": 1.49}, "agreement": "The slab's 3 methods with dispersion span 0.19 eV, or 22% of r²SCAN+rVV10's value.", "zero_point_term_to_add_eV": {"r²SCAN+rVV10": -0.01}}, {"quantity": "adsorption energy", "definition": "The energy of the adsorbed complex less that of the reactants apart. It's negative where the gas binds, before it reacts. Only places near the reacting sites were searched.", "eV": {"r²SCAN+rVV10": -0.87, "HSE06-D3(BJ)": -1.26, "rev-vdW-DF2": -0.74, "RPBE": 0.61}, "agreement": "The slab's 3 methods with dispersion agree on the sign, and span 0.52 eV, or 60% of r²SCAN+rVV10's value. RPBE, without dispersion, has the opposite sign to r²SCAN+rVV10."}, {"quantity": "reaction energy", "definition": "The energy of the path's end less that of the reactants apart. It's negative where the step releases energy. The product is the minimum in which this path ends, and may not be the lowest.", "eV": {"r²SCAN+rVV10": -1.82, "HSE06-D3(BJ)": -2.05, "rev-vdW-DF2": -1.47, "RPBE": -0.41}, "agreement": "The slab's 3 methods with dispersion agree on the sign, and span 0.58 eV, or 32% of r²SCAN+rVV10's value. RPBE, without dispersion, has the same sign as r²SCAN+rVV10."}, {"quantity": "reaction energy to the lowest product found", "definition": "The same equation's energy, to the lowest product of a separate search over sites and conformers, which a learned potential proposed and DFT relaxed. No path to that product was calculated. This case's series take this value. Its route or site, before it relaxed: the two halves go to opposite ends of two neighbouring dimers. In it Ge11 is bonded to Si145, Ge27, Ge23 and Ge12; Ge16 is bonded to Si146, Ge28, Ge32 and Ge15; Si145 is bonded to H158, H157, Si153 and Ge11; Si146 is bonded to H151, H152, Si147 and Ge16.", "eV": {"r²SCAN+rVV10": -2.04, "HSE06-D3(BJ)": -2.32, "rev-vdW-DF2": -1.67, "RPBE": -0.51}, "agreement": "The slab's 3 methods with dispersion agree on the sign, and span 0.65 eV, or 32% of r²SCAN+rVV10's value. RPBE, without dispersion, has the same sign as r²SCAN+rVV10."}], "rate_constants": {"about": "log₁₀ of rates in s⁻¹ over one saddle at one site, by harmonic transition-state theory. Each takes its method's energies, and r²SCAN+rVV10's quantum vibrations of the atoms that the zero-point terms cover, with those under 50 cm⁻¹ raised to that. The spread is that of the methods with dispersion. It isn't the whole error, since tunnelling, other paths, anharmonic motion and the other atoms' entropy are left out. None is given where a barrier is too low for the theory, or from a molecule that the method binds by under 3kT. They haven't been checked against measurements, and aren't rates of growth or etching.", "tables": [{"of": "From the adsorbed complex over the saddle. The molecule can desorb instead, so this doesn't rank gases by how readily they react.", "rates": [{"celsius": 300, "log10_per_second": {"r²SCAN+rVV10": 5.1, "HSE06-D3(BJ)": 3.4, "rev-vdW-DF2": 4.9, "RPBE": null}, "spread_in_decades": 1.7}, {"celsius": 400, "log10_per_second": {"r²SCAN+rVV10": 6.3, "HSE06-D3(BJ)": 4.8, "rev-vdW-DF2": 6.1, "RPBE": null}, "spread_in_decades": 1.5}, {"celsius": 500, "log10_per_second": {"r²SCAN+rVV10": 7.1, "HSE06-D3(BJ)": 5.9, "rev-vdW-DF2": 7.0, "RPBE": null}, "spread_in_decades": 1.2}]}, {"of": "Backwards from the path's end over the saddle.", "rates": [{"celsius": 300, "log10_per_second": {"r²SCAN+rVV10": -2.8, "HSE06-D3(BJ)": -3.1, "rev-vdW-DF2": -1.1, "RPBE": -3.5}, "spread_in_decades": 2.0}, {"celsius": 400, "log10_per_second": {"r²SCAN+rVV10": -0.4, "HSE06-D3(BJ)": -0.7, "rev-vdW-DF2": 1.0, "RPBE": -1.0}, "spread_in_decades": 1.7}, {"celsius": 500, "log10_per_second": {"r²SCAN+rVV10": 1.3, "HSE06-D3(BJ)": 1.1, "rev-vdW-DF2": 2.6, "RPBE": 0.8}, "spread_in_decades": 1.5}]}]}, "notes": ["HSE06-D3(BJ)'s values are less sure, since the program warned of the path's end (dispersion reference change)."], "states": {"about": "All of these are r²SCAN+rVV10's, unless a key names another method. An atom's number is its place in the cell, and a bonded neighbour is any atom within about 1.3 times the sum of the covalent radii, which at a saddle can be a mere contact. Energies count from the surface before the step, with any arriving gas far away. An imaginary wavenumber is from DFT's curvature along a direction that the optimiser's model gave, so its size is a lower limit. Stiff vibrations are the harmonic ones above 1300 cm⁻¹, of the atoms around the reacting bonds alone. Bader's charges are left out where their basins were doubtful, and on a slab with covalent bonds between like atoms, where their signs can mislead. Löwdin's are on another scale, and are too positive by the electrons that their orbitals miss, as their mean shows. A slab's gap and edges are those of the whole thin slab at its k-points, surface states and underside included, so they aren't the material's own. Those points omit Γ, so they can overstate even the slab's gap, and serve only to compare states. Where a molecule has no bound empty level, its LUMO is a state of its box. The dipole is the whole cell's, and is positive where its positive end is on top.", "in_order": [{"state": "the surface before the step", "is": "a minimum", "bonded_neighbours_Å": {"Ge10": "Ge22 2.53, Ge9 2.53, Ge26 2.53", "Ge11": "Ge27 2.44, Ge23 2.44, Ge12 2.53"}, "loewdin_charges_e": {"Ge10": -0.09, "Ge11": 0.2, "mean of all atoms": 0.03}, "gap_eV": {"r²SCAN+rVV10": 0.72, "HSE06-D3(BJ)": 1.07}, "band_edges_from_the_vacuum_eV": {"r²SCAN+rVV10": {"highest_filled": -5.14, "lowest_empty": -4.41}, "HSE06-D3(BJ)": {"highest_filled": -5.23, "lowest_empty": -4.15}}, "dipole_e_Å": -0.1}, {"state": "the arriving gas", "is": "a molecule of Si₄H₁₀", "lengths_Å": {"Si145–Si146": 2.34}, "stiff_vibrations_per_cm": [2191, 2192, 2194, 2203], "bonded_neighbours_Å": {"Si145": "H157 1.49, H158 1.49, Si153 2.34, Si146 2.34", "Si146": "H151 1.49, H152 1.49, Si147 2.34, Si145 2.34"}, "loewdin_charges_e": {"Si145": 0.24, "Si146": 0.24, "mean of all atoms": 0.05}, "homo_lumo_gap_eV": {"r²SCAN+rVV10": 5.79, "HSE06-D3(BJ)": 6.35}}, {"state": "the adsorbed complex", "is": "a minimum off the path, the lowest that was found with the gas whole, which may lie at another site", "energy_eV": -0.87, "lengths_Å": {"Si145–Si146": 2.34, "H157–Ge11": 1.84, "Si145–Ge11": 3.06}, "stiff_vibrations_per_cm": [1449, 2174, 2196, 2211], "bonded_neighbours_Å": {"Ge11": "H157 1.84, Ge23 2.47, Ge27 2.47, Ge12 2.60", "Si145": "H158 1.48, H157 1.62, Si146 2.34, Si153 2.34", "Si146": "H152 1.49, H151 1.49, Si147 2.34, Si145 2.34", "H157": "Si145 1.62, Ge11 1.84"}, "loewdin_charges_e": {"Ge11": 0.17, "Si145": 0.28, "Si146": 0.25, "H157": -0.07, "mean of all atoms": 0.03}, "gap_eV": {"r²SCAN+rVV10": 0.71, "HSE06-D3(BJ)": 1.06}, "dipole_e_Å": 0.15, "other_bonds_since_the_reactants": "Ge11–H157 formed"}, {"state": "the path's start", "is": "a minimum", "energy_eV": -0.73, "lengths_Å": {"Si145–Ge11": 3.98, "Si146–Ge10": 4.1, "Si145–Si146": 2.34}, "other_bonds_since_the_reactants": "Ge6–H148 formed"}, {"state": "the saddle", "is": "a saddle", "energy_eV": 0.01, "lengths_Å": {"Si145–Ge11": 2.7, "Si146–Ge10": 2.7, "Si145–Si146": 2.6}, "angles_deg": {"Si146–Si145–Ge11": 169, "Si145–Si146–Ge10": 79}, "imaginary_wavenumber_per_cm": 217, "stiff_vibrations_per_cm": [2011, 2133, 2176, 2214], "bonded_neighbours_Å": {"Ge10": "Ge22 2.47, Ge26 2.48, Ge9 2.51, Si146 2.70", "Ge11": "Ge27 2.46, Ge23 2.47, Ge12 2.62, Si145 2.70", "Si145": "H157 1.48, H158 1.49, Si153 2.33, Si146 2.60, Ge11 2.70", "Si146": "H152 1.50, H151 1.51, Si147 2.35, Si145 2.60, Ge10 2.70"}, "loewdin_charges_e": {"Ge10": -0.04, "Ge11": 0.04, "Si145": 0.18, "Si146": 0.23, "mean of all atoms": 0.03}, "gap_eV": {"r²SCAN+rVV10": 0.55, "HSE06-D3(BJ)": 0.82}, "dipole_e_Å": 0.07}, {"state": "the path's end", "is": "a minimum", "energy_eV": -1.82, "lengths_Å": {"Si145–Ge11": 2.38, "Si146–Ge10": 2.4, "Si145–Si146": 4.17}, "stiff_vibrations_per_cm": [2119, 2175, 2181, 2216], "bonded_neighbours_Å": {"Ge10": "Si146 2.40, Ge22 2.45, Ge26 2.47, Ge9 2.50", "Ge11": "Si145 2.38, Ge27 2.46, Ge23 2.46, Ge12 2.59", "Si145": "H158 1.49, H157 1.50, Si153 2.35, Ge11 2.38", "Si146": "H151 1.48, H152 1.49, Si147 2.36, Ge10 2.40"}, "loewdin_charges_e": {"Ge10": -0.02, "Ge11": -0.04, "Si145": 0.25, "Si146": 0.28, "mean of all atoms": 0.03}, "gap_eV": {"r²SCAN+rVV10": 0.59, "HSE06-D3(BJ)": 0.91}, "dipole_e_Å": 0.08}]}, "structures": {"about": "Positions in Å of the reacting groups and the atoms that hold them, with the vacuum along +z. The slab is periodic in its plane, so two bonded atoms may be printed a cell apart. The minima and saddles are r²SCAN+rVV10's.", "the path's start": "Ge6 3.07 4.00 15.00; Ge9 0.98 8.00 14.90; Ge10 3.36 7.98 15.72; Ge11 8.99 7.99 14.93; Ge12 11.40 8.01 15.74; Ge22 3.90 6.13 14.09; Ge23 8.10 5.87 14.11; Ge26 3.92 9.87 14.14; Ge27 8.09 10.12 14.14; Si145 6.38 6.91 17.72; Si146 4.68 6.00 19.05; Si147 4.30 3.87 18.16; H148 4.01 4.13 16.67; H149 5.50 3.01 18.15; H150 3.13 3.12 18.68; H151 5.14 5.83 20.46; H152 3.40 6.76 19.05; Si153 8.40 6.24 18.69; H154 8.65 7.14 19.85; H155 8.30 4.85 19.19; H156 9.56 6.35 17.75; H157 6.20 6.37 16.35; H158 6.30 8.40 17.66", "the saddle": "Ge6 3.05 3.99 15.04; Ge9 0.86 7.99 14.91; Ge10 3.30 7.95 15.45; Ge11 8.78 8.01 15.19; Ge12 11.31 8.01 15.85; Ge22 3.92 6.04 14.00; Ge23 8.14 5.91 14.07; Ge26 3.95 9.94 14.11; Ge27 8.13 10.10 14.06; Si145 6.47 8.07 16.59; Si146 4.29 7.63 17.95; Si147 3.52 5.42 18.07; H148 3.92 4.59 16.84; H149 4.04 4.63 19.22; H150 2.03 5.38 18.06; H151 5.15 7.75 19.19; H152 3.15 8.50 18.36; Si153 7.66 6.86 18.19; H154 7.82 7.91 19.23; H155 6.81 5.75 18.72; H156 8.99 6.33 17.81; H157 5.98 7.57 15.29; H158 6.42 9.55 16.75", "the path's end": "Ge6 3.05 3.99 15.02; Ge9 0.77 8.00 14.85; Ge10 3.23 7.95 15.28; Ge11 8.79 7.99 15.33; Ge12 11.34 8.00 15.81; Ge22 3.93 6.01 13.96; Ge23 8.16 5.94 14.12; Ge26 3.96 9.99 14.10; Ge27 8.14 10.05 14.15; Si145 7.55 7.71 17.35; Si146 3.39 7.50 17.63; Si147 3.87 5.23 18.05; H148 3.96 4.43 16.74; H149 5.19 5.02 18.70; H150 2.80 4.56 18.82; H151 4.39 8.34 18.33; H152 2.05 7.77 18.22; Si153 8.78 6.52 18.94; H154 9.36 7.47 19.92; H155 7.94 5.54 19.68; H156 9.90 5.78 18.29; H157 6.30 6.95 16.99; H158 7.09 9.00 17.94"}, "notes_on_the_results": {"doubts": ["Another proposed path, which might be lower, came to nothing in DFT. It reacted in another way first."]}, "run_times": ["relaxations with the learned potential PET-MAD and D3(BJ) (144 atoms): 27 s on 8 vCPUs (AMD EPYC).", "r²SCAN+rVV10 relaxation in our DFT code, with the learned potential PET-MAD choosing the steps, 10 runs (144 to 160 atoms): 70 to 1,404 s each on 16 vCPUs (AMD EPYC, Intel Xeon).", "r²SCAN+rVV10 single point in our DFT code, with a search for lower electronic states, 12 runs (144 to 158 atoms): 153 to 1,198 s each on 16 vCPUs (AMD EPYC, AMD EPYC 9755, Intel Xeon, Intel Xeon 6975P-C).", "search for the step's paths with the learned potential PET-MAD and D3(BJ) (158 atoms): 6,256 s on 16 vCPUs (AMD EPYC).", "r²SCAN+rVV10 relaxation of a molecule in our DFT code, with the learned potential PET-MAD choosing the steps (14 atoms): 49 s on 8 vCPUs (AMD EPYC).", "r²SCAN+rVV10 single point of a molecule in our DFT code, with a search for lower electronic states (14 atoms): 30 s on 8 vCPUs (AMD EPYC).", "r²SCAN+rVV10 search for saddles and their ends in our DFT code, with the learned potential PET-MAD choosing the steps (158 atoms): 4,141 s on 16 vCPUs (AMD EPYC).", "rev-vdW-DF2 single point of a molecule in our DFT code, with a search for lower electronic states (14 atoms): 22 s on 8 vCPUs (AMD EPYC).", "RPBE single point of a molecule in our DFT code, with a search for lower electronic states (14 atoms): 12 s on 8 vCPUs (AMD EPYC).", "HSE06-D3(BJ) single point of a molecule in our DFT code, with a search for lower electronic states (14 atoms): 49 s on 8 vCPUs (Intel Xeon).", "rev-vdW-DF2 single point in our DFT code, with a search for lower electronic states, 2 runs (144 to 158 atoms): 159 to 226 s each on 16 vCPUs (AMD EPYC).", "RPBE single point in our DFT code, with a search for lower electronic states, 2 runs (144 to 158 atoms): 130 to 337 s each on 16 vCPUs (AMD EPYC, Intel Xeon).", "HSE06-D3(BJ) single point in our DFT code, with a search for lower electronic states (144 atoms): 44 s on one H200.", "rev-vdW-DF2 single points on 3 structures in our DFT code, with a search for lower electronic states (158 atoms): 705 s on 16 vCPUs (Intel Xeon).", "RPBE single points on 3 structures in our DFT code, with a search for lower electronic states (158 atoms): 915 s on 16 vCPUs (AMD EPYC 9755).", "HSE06-D3(BJ) single points on 3 structures in our DFT code, with a search for lower electronic states (158 atoms): 129 s on one H100.", "r²SCAN+rVV10 force constants by finite differences in our DFT code, 4 runs (144 to 158 atoms): 1,836 to 4,339 s each on 16 vCPUs (AMD EPYC, Intel Xeon 6975P-C).", "r²SCAN+rVV10 force constants by finite differences in our DFT code (14 atoms): 443 s on 8 vCPUs (Intel Xeon).", "search for the lowest product with the learned potential PET-MAD and D3(BJ) (158 atoms): 668 s on 16 vCPUs (AMD EPYC).", "HSE06-D3(BJ) single point in our DFT code, with a search for lower electronic states (158 atoms): 42 s on one H100."]}